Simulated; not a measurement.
{"formula": "Cs3Y2NpTe6", "space_group": "C2/m", "property": "effective masses", "method": {"name": "r²SCAN+rVV10 without spin–orbit coupling or phonons, as the bare bands' conductivity masses, averaged over each edge's carriers at 300 K", "program": "The DFT code and BoltzTraP2 26.3.1", "known_error": "We have no test on magnets or on f bands, whose masses depend strongly on the functional."}, "notes": ["A carrier's mass is the harmonic mean over directions.", "The distance to the next band is the least at one k-point, among the states within 0.1 eV of the edge.", "The masses are averaged over magnetic domains.", "The moments are held in their order, which a real crystal may have lost at 300 K. Another order, even of nearly the same energy, can halve or double a heavy mass.", "In reality an actinide's 5f bands are much changed by spin–orbit coupling and by correlation, which are left out, so the figures for any edge that is made of them are only a rough guide.", "The remaining notes are on the crystal's structure and ground state.", "A partly filled 5f shell has several states in r²SCAN, and a calculation can end in one that is up to 0.1 eV per atom above the lowest, with another gap and another ranking of the magnetic orders.", "The ground state's moments on neptunium are the spins alone, without the orbital moments that spin–orbit coupling brings. The real moments on neptunium, and their order, may be quite different, or they may vanish.", "With moments on an open 5f shell, the gap in r²SCAN+rVV10 was typically one to two thirds of HSE06's in our tests, both without spin–orbit coupling, which may narrow them.", "With spin–orbit coupling a gap in r²SCAN+rVV10 is usually too narrow, so it needn't be nearer the real one than the gap without.", "r²SCAN+rVV10 can choose the wrong magnetic order, or give one to a crystal that really has none."], "caution": "The crystal's structure or ground state is in some doubt; see the notes after the results.", "structure": {"cell": {"a": 7.866, "b": 13.647, "c": 9.243, "beta": 106.56}, "sites": [["Cs", "2a", 0, 0, 0], ["Cs", "4g", 0, 0.3354, 0], ["Y", "4h", 0, 0.167, 0.5], ["Np", "2d", 0, 0.5, 0.5], ["Te", "4i", 0.2246, 0, 0.6923], ["Te", "8j", 0.234, 0.3301, 0.6931]], "relaxed_in": "r²SCAN+rVV10", "starting_structure": "a calculated one from the Alexandria database"}, "values": {"electron_mass_mₑ": 0.49, "electron_masses_by_direction_mₑ": {"along b": 0.44, "along a": 0.45, "normal to the ab plane": 0.63}, "electron_density_of_states_mass_mₑ": 1.3, "effective_density_of_conduction_states_at_300_K_per_cm3": 3.6e+19, "distance_to_the_next_conduction_band_of_its_spin_eV": 0.17, "hole_mass_mₑ": 2.0, "hole_masses_by_direction_mₑ": {"along b": 1.3, "along a": 1.6, "normal to the ab plane": 11}, "hole_density_of_states_mass_mₑ": 1.8, "effective_density_of_valence_states_at_300_K_per_cm3": 6e+19, "distance_to_the_next_valence_band_of_its_spin_eV": 0.15}, "ground_state": {"method": "r²SCAN+rVV10", "program": "dft", "energy_above_hull_meV_per_atom": 3, "magnetic_order": "antiferromagnetic", "kind_of_order_is_decided_in_this_method": false}, "notes_on_the_results": {"notes": ["The magnetic cell is twice as large as the crystal's primitive cell. That folds the bands, so the next band can be the same one, brought from another wavevector.", "The remaining notes are on the crystal's structure and ground state.", "The ground state's band edges weren't searched for again with spin–orbit coupling, so its gap with that may be too wide.", "Its orders lie further apart than couplings of spins could put them, mostly by their fillings of the 5f orbitals, so the order is in doubt."]}, "run_times": {"this_property": ["r²SCAN+rVV10 single point with band energies, 6 runs (24 atoms, 48 k-points, spin-polarised): from 14 min (bands at 36 k-points) to 26 min (bands at 266 k-points) on 16 vCPUs (Intel Xeon), summing to 2.2 h.", "BoltzTraP2, band interpolation and Boltzmann transport (24 atoms, 20 bands, 790 irreducible k-points): 27 s on 4 vCPUs (AMD EPYC).", "Together these used 34 vCPU-hours."]}}